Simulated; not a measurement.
{"formula": "Mn9Fe4O24", "space_group": "Cm", "property": "magnetic ground state among collinear orders", "method": {"name": "r²SCAN+U (U = 1.7 eV on Mn and 2.5 eV on Fe)", "program": "dft", "known_error": "On oxides and halides with a U in our tests, it told rightly whether a magnet has a net moment or is an antiferromagnet in 158 of 184, missed measured ordered moments by 0.3 μB on average, and gave an order to 10 of 11 that really have none. Its competing phases and elements may have used any of our builds. Put on one zero, their energies agreed within 0.13 meV per atom in nine of ten, but about one magnetic run in fifty ended in another state."}, "notes": ["The moments are spins alone, and a site's is that within a sphere whose radius is about 0.4 of its atom's shortest bond.", "A label such as Mn1 counts that element's sites, in the structure's order.", "In our tests on oxides, the gap in r²SCAN with a U missed measured ones by 0.5 eV on average, and was about as often too wide as too narrow."], "caution": "Some of these results are doubtful; see the notes after them.", "structure": {"cell": {"a": 25.131, "b": 5.799, "c": 5.784, "beta": 102.94}, "sites": [["Mn", "2a", 0, 0, 0], ["Mn", "2a", 0.0004, 0, 0.499], ["Mn", "2a", 0.3325, 0, 0.8289], ["Mn", "2a", 0.6623, 0, 0.6606], ["Mn", "2a", 0.6628, 0, 0.1566], ["Mn", "4b", 0.0819, 0.2494, 0.3289], ["Mn", "4b", 0.4194, 0.2484, 0.6693], ["Fe", "2a", 0.3372, 0, 0.307], ["Fe", "2a", 0.7909, 0, 0.5388], ["Fe", "4b", 0.2477, 0.2376, 0.9923], ["O", "2a", 0.0776, 0, 0.1081], ["O", "2a", 0.0778, 0, 0.542], ["O", "2a", 0.2559, 0, 0.2296], ["O", "2a", 0.2573, 0, 0.7584], ["O", "2a", 0.412, 0, 0.8736], ["O", "2a", 0.417, 0, 0.4571], ["O", "2a", 0.5856, 0, 0.5505], ["O", "2a", 0.5861, 0, 0.1151], ["O", "2a", 0.743, 0, 0.7443], ["O", "2a", 0.7447, 0, 0.2322], ["O", "2a", 0.9234, 0, 0.4563], ["O", "2a", 0.9231, 0, 0.8905], ["O", "4b", 0.0043, 0.2166, 0.2539], ["O", "4b", 0.1587, 0.2829, 0.4045], ["O", "4b", 0.1669, 0.29, 0.9125], ["O", "4b", 0.3309, 0.2243, 0.0483], ["O", "4b", 0.3391, 0.2391, 0.5821], ["O", "4b", 0.4961, 0.2822, 0.7466]], "relaxed_in": "r²SCAN+U (U = 1.7 eV on Mn and 2.5 eV on Fe)", "starting_structure": "a calculated one from the Alexandria database"}, "values": {"magnetic_order": "ferrimagnetic", "kind_of_order_is_decided_in_this_method": true, "net_moment_μB_per_formula_unit": 17.0, "magnetisation_T": 0.48, "site_moments_μB": {"Mn1": 2.71, "Mn2": 2.71, "Mn3": 2.56, "Mn4": 2.67, "Mn5": 2.68, "Mn6": 2.71, "Mn7": 2.69, "Fe1": -3.9, "Fe2": 3.78, "Fe3": -3.86, "O1": -0.06, "O2": -0.06, "O3": -0.45, "O4": -0.27, "O5": -0.03, "O6": -0.1, "O7": -0.06, "O8": -0.07, "O11": -0.05, "O12": -0.05, "O13": -0.05, "O14": -0.05, "O15": -0.1, "O16": -0.26, "O18": -0.06}, "list_of_orders": [{"order": "the ground state's order (spins opposed in all of the Fe1–Mn3 pairs at 2.74 Å, none of the Mn4–Mn6 pairs at 2.85 Å, none of the Mn2–Mn7 pairs at 2.85 Å, none of the Mn5–Mn6 pairs at 2.85 Å and all of the Fe3–Mn5 pairs at 2.96 Å)", "energy_meV_per_magnetic_atom": -35}, {"order": "spins opposed in all of the Fe1–Mn3 pairs at 2.74 Å, all of the Mn4–Mn6 pairs at 2.85 Å, all of the Mn2–Mn7 pairs at 2.85 Å, all of the Mn5–Mn6 pairs at 2.85 Å and all of the Fe3–Mn5 pairs at 2.96 Å", "energy_meV_per_magnetic_atom": -32}, {"order": "spins opposed in all of the Fe1–Mn3 pairs at 2.74 Å, none of the Mn4–Mn6 pairs at 2.85 Å, none of the Mn2–Mn7 pairs at 2.85 Å, all of the Mn5–Mn6 pairs at 2.85 Å and all of the Fe3–Mn5 pairs at 2.96 Å", "energy_meV_per_magnetic_atom": -32}, {"order": "Fe opposed to Mn (spins opposed in all of the Fe1–Mn3 pairs at 2.74 Å, none of the Mn4–Mn6 pairs at 2.85 Å, none of the Mn2–Mn7 pairs at 2.85 Å, none of the Mn5–Mn6 pairs at 2.85 Å and all of the Fe3–Mn5 pairs at 2.96 Å)", "energy_meV_per_magnetic_atom": -19.6}, {"order": "parallel spins", "energy_meV_per_magnetic_atom": 0}]}, "ground_state": {"method": "r²SCAN+U", "program": "dft", "energy_above_hull_meV_per_atom": 99}, "notes_on_the_results": {"notes": ["By their coarse meshes of k-points, the list's energies can be several meV off.", "Spins are opposed in all of the Fe1–Mn3 pairs at 2.74 Å and in none of the Fe3–Fe3 pairs at 2.76 Å.", "This is the lowest state found from 60 collinear starts. The list's distances and energies, per Mn or Fe atom, are from rougher runs with fewer k-points, on the structure relaxed from parallel spins. With the two compared states relaxed and with the full k-points, this state lies 37 meV per Mn or Fe atom below parallel spins. The list leaves out further states, from −32 up."]}}